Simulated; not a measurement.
{"material": "amorphous C₄₈B₄₂Si₁₀ at 2.847 g/cm³", "nominal_atomic_percent": {"B": 42.0, "C": 48.0, "Si": 10.0}, "how_its_cells_were_made": "Learned potentials (NEPs) cooled 6 melts of about 100 atoms (starting temperature 3900 to 4200 K) at 8.5 to 34 K/ps, at the stated density. Of several coolings of each, the amorphous one of lowest energy was annealed by the learned potential PET-MAD. The amorphous ones were 6 from the NEP fitted to PBEsol. VASP, in r²SCAN+rVV10 without spin, then relaxed each glass's atoms at 0 K. Springs hindered gas molecules from forming while it was hot. The density is an input. So fast a quench leaves far more dangling bonds than a real film has, and the composition may really crystallise or unmix.", "cell": "Number 5 of 6. One cell's values scatter about the glass's.", "atoms_in_the_cell": {"B": 42, "C": 48, "Si": 10}, "structure": {"method": "A learned potential's quench, last relaxed in r²SCAN+rVV10 by our DFT code.", "cubic_cell_side_angstrom": 9.145, "positions_angstrom": {"B": [[5.5, 8.23, 7.15], [8.09, 3.75, 3.17], [7.07, 5.06, 4.84], [6.81, 5.67, 1.47], [0.41, 5.79, 4.32], [8.95, 5.52, 7.65], [0.06, 3.77, 5.58], [2.71, 1.83, 4.53], [3.87, 0.66, 2.49], [0.98, 0.34, 2.77], [1.68, 0.46, 5.53], [5.0, 7.7, 3.32], [2.97, 3.01, 5.94], [7.25, 1.43, 7.92], [6.66, 6.53, 8.4], [1.1, 2.51, 3.99], [8.9, 7.84, 8.96], [2.36, 4.9, 2.5], [7.63, 7.27, 3.13], [4.7, 5.34, 2.79], [6.6, 2.92, 0.79], [0.19, 6.69, 2.04], [0.21, 9.08, 7.61], [3.75, 6.2, 7.57], [1.67, 5.71, 5.82], [9.05, 7.5, 5.38], [2.2, 4.13, 7.36], [2.43, 7.66, 2.58], [6.2, 8.85, 3.75], [5.53, 5.91, 6.35], [6.77, 3.94, 7.85], [6.44, 3.31, 2.5], [2.34, 2.34, 7.41], [4.18, 2.99, 3.01], [1.96, 8.91, 0.71], [5.14, 0.75, 4.79], [2.09, 4.99, 4.3], [3.5, 5.52, 5.21], [8.92, 1.33, 0.63], [1.37, 7.22, 6.84], [4.53, 2.94, 7.95], [3.54, 7.76, 5.27]], "C": [[6.9, 0.89, 4.5], [7.39, 7.61, 0.29], [3.23, 3.66, 1.9], [5.82, 4.15, 4.72], [3.34, 1.99, 8.53], [4.52, 8.82, 5.92], [5.22, 5.92, 1.4], [7.31, 1.6, 0.28], [3.41, 5.85, 3.59], [7.48, 5.29, 7.94], [7.63, 7.28, 5.98], [8.97, 1.3, 2.23], [0.92, 7.88, 2.78], [7.39, 4.24, 1.61], [9.13, 7.23, 3.79], [0.09, 2.68, 2.88], [2.45, 0.75, 1.82], [3.02, 5.07, 8.38], [6.33, 7.2, 3.96], [8.49, 4.65, 4.45], [8.57, 2.5, 6.3], [0.57, 6.76, 8.15], [2.75, 7.57, 0.96], [7.8, 6.89, 1.63], [3.49, 7.44, 3.72], [0.86, 8.55, 6.22], [2.02, 3.44, 4.74], [5.22, 6.69, 7.67], [4.37, 3.38, 6.43], [1.09, 5.42, 1.69], [1.2, 0.98, 4.23], [2.9, 6.73, 6.31], [0.62, 2.72, 0.29], [7.06, 8.25, 6.81], [6.61, 6.47, 5.31], [0.59, 0.06, 9.1], [7.16, 2.68, 6.97], [5.6, 3.5, 8.85], [4.06, 0.78, 8.08], [5.25, 8.91, 2.2], [5.29, 4.01, 3.33], [7.84, 0.17, 7.29], [3.78, 0.6, 6.72], [4.06, 1.54, 3.76], [5.08, 9.03, 8.49], [0.79, 4.65, 6.73], [4.78, 4.69, 5.75], [2.71, 1.41, 6.2]], "Si": [[1.86, 6.17, 0.19], [7.4, 1.71, 2.98], [4.56, 7.59, 0.84], [4.28, 4.52, 0.52], [0.07, 3.96, 1.41], [8.56, 0.8, 5.51], [6.4, 0.04, 0.64], [2.37, 2.34, 0.93], [5.88, 2.53, 5.63], [0.54, 2.93, 7.68]]}}, "density": {"method": "It's an input.", "g_per_cm3": 2.85}, "pressure": {"method": "The static pressure at that density, in r²SCAN+rVV10 by our DFT code.", "known_error": "It was within 1.5 GPa of VASP's in 19 films. It depends on the quench, and isn't a prediction of a deposited film's stress.", "gpa": 9.3}, "thermal_conductivity": {"method": "Calculated by the harmonic theory of Allen and Feldman, in r²SCAN+rVV10 without spin, by our plane-wave PAW DFT code. That relaxed the cell's atoms again at its volume, to 0.003 eV/Å, and found its force constants by perturbation theory, at 500 eV and the k-point (¼, ¼, ¼). They were interpolated to 4×4×4 wavevectors. The long-ranged forces of the Born charges are left out in this cell, where the filled and empty levels at that k-point, which may be a defect's, lie within 0.5 eV, and the levels there are smeared by 0.05 eV. A mode's diffusivity sums its couplings to the others by the heat flux, and we gave that sum's delta function a Gaussian's standard deviation of 2.3 meV, which is four spacings of the lower half of the modes. The modes have Bose–Einstein statistics, and the structure is frozen at every temperature. Anharmonicity, the long free paths of sound waves, any electrons' heat and a film's interfaces are left out.", "known_error": "It failed its check, and can read far too low. For 17 films of silicon nitride, silicon and carbon at room temperature, it gave a median 0.7 of the measured value, and 0.4 to 1.0 for eight in ten. It told them apart no better than one constant does. Hydrogenated silicon came out at a third of the measured value, and a bulk diamond-like carbon at under a tenth. Three carbon films read 0.8 to 1.5 at room temperature, and 0.4 to 0.9 at 100 K.", "cautions": ["Some of these results are doubtful; see the notes after them."], "at_300_k_w_per_m_k": 1.75, "along_x_y_and_z_at_300_k_w_per_m_k": [1.9, 1.7, 1.67], "by_temperature_w_per_m_k": {"100 K": 0.488, "150 K": 0.877, "200 K": 1.23, "250 K": 1.52, "300 K": 1.75, "400 K": 2.07, "500 K": 2.27, "600 K": 2.39}, "notes_on_the_results": {"cautions": ["In this cell, halving or doubling the Gaussian changes the value at 100 K by 22%."]}}, "run_times": ["r²SCAN+rVV10 relaxation, perturbation theory and Allen–Feldman sums in our DFT code (100 atoms): 280 s on 16 vCPUs (AMD EPYC)."]}